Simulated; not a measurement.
{"formula": "ZrFe5B2", "space_group": "Immm", "property": "plasma frequency and Fermi velocity", "method": {"name": "r²SCAN", "program": "The DFT code and BoltzTraP2 26.3.1", "known_error": "In our tests on 28 metals, its plasma frequencies missed the measured ones by 13% in the median and were mostly too high, most of all in the magnets Fe and FeSn, at 1.7 and 2.6 times the measured."}, "notes": ["BoltzTraP2 interpolated the bands from 372 irreducible k-points. The sums over the Fermi surface are at 300 K, without spin–orbit coupling. The plasma frequency is Drude's, unscreened. All electrons are taken to have one mean free path λ, which isn't calculated. Correlations that make electrons heavier are left out.", "These are the figures of the magnetic order that is given, and can change much with that order.", "The remaining notes are on the crystal's structure and ground state.", "r²SCAN puts the magnetic metals Cr, Fe and Co too low in energy beside many of their compounds, so one that has been made can seem unstable, most of all where that element is among its competing phases.", "r²SCAN can give a metal moments that are too large, or that the real one lacks, and can choose the wrong order."], "structure": {"cell": {"a": 3.209, "b": 6.583, "c": 8.473}, "sites": [["Zr", "2a", 0, 0, 0], ["Fe", "2d", 0.5, 0, 0.5], ["Fe", "8l", 0, 0.1862, 0.3404], ["B", "4j", 0.5, 0, 0.2402]], "relaxed_in": "r²SCAN", "starting_structure": "a guess, made by putting other elements into a known structure and scaling its cell"}, "values": {"plasma_frequency_eV": 3.45, "rms_fermi_velocity_1e5_m_per_s": 4.09, "resistivity_times_mean_free_path_1e-16_ohm_m2": 18.1, "lowest_plasma_frequency_eV": 3.22, "highest_plasma_frequency_eV": 3.76, "resistivity_times_mean_free_path_along_best_axis_1e-16_ohm_m2": 16.0, "resistivity_times_mean_free_path_along_worst_axis_1e-16_ohm_m2": 19.4, "spin_polarisation_of_current_percent": 17}, "ground_state": {"method": "r²SCAN", "program": "dft", "energy_above_hull_meV_per_atom": 108, "magnetic_order": "ferromagnetic"}, "notes_on_the_results": {"notes": ["The plasma frequency is 3.76 eV along a, 3.34 along c and 3.22 along b, with a root mean square of 3.45.", "The resistivity times λ is 16.0 × 10⁻¹⁶ Ω m² along a, 19.3 along b and 19.4 along c, with a harmonic mean of 18.1.", "The mean plasma frequency is 2.64 eV for the majority spin and 2.22 eV for the minority spin, which add in squares. In these sums the two spins have 0.16 and 0.14 states per eV and atom, with root-mean-square velocities of 4.26 and 3.89 × 10⁵ m/s. With one relaxation time, the current's spin polarisation is 17%, in favour of the majority spin."]}, "run_times": {"this_property": ["r²SCAN single point with band energies, 3 runs (8 atoms, 1,152 k-points, spin-polarised): from 18 s (bands at 154 k-points) to 61 s (bands at 372 k-points) on 16 vCPUs (Intel Xeon), summing to 1.8 min.", "BoltzTraP2, band interpolation and Boltzmann transport, 2 runs (8 atoms): 6 s (11 bands, 154 irreducible k-points) and 7 s (13 bands, 372 irreducible k-points) on 4 vCPUs (AMD EPYC).", "Together these used 29 vCPU-minutes."]}}